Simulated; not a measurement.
{"formula": "Hf2Pd2AlSb", "space_group": "I-42d", "property": "refractive index and optical absorption", "method": {"name": "r²SCAN by independent particles, moved to HSE06's gap, without excitons, local fields, phonons or spin–orbit coupling", "program": "dft", "known_error": "In our tests on 54 crystals with direct gaps over 1.2 eV, it missed the refractive index measured below the gap by 3% on average, while Abbe numbers were about a quarter too high, and absorption near the edge was often only half the measured."}, "notes": ["If p, d or f levels of Sb form a band edge, spin–orbit coupling mixes them, which can brighten a weak or forbidden transition, though not one that parity forbids, and can shrink the spread between polarisations.", "The onsets share the error of HSE06's gap. In our tests on nine compounds of Pd, Pt or Ir without moments, none an oxide, fluoride or chloride, HSE06 missed the measured gap by 0.3 eV on average, either way.", "The remaining notes are on the crystal's structure and ground state.", "In an intermetallic compound, boride, carbide or silicide of a transition metal, the gap in r²SCAN can be too wide as well as too narrow."], "structure": {"cell": {"a": 6.245, "c": 12.492}, "sites": [["Hf", "8c", 0, 0, 0.2449], ["Pd", "8d", 0.2425, 0.25, 0.125], ["Al", "4a", 0, 0, 0], ["Sb", "4b", 0, 0, 0.5]], "relaxed_in": "r²SCAN", "starting_structure": "a calculated one from the Open Quantum Materials Database"}, "values": {"refractive_index_at_long_wavelengths": 4.23, "electronic_permittivity": 17.9, "refractive_index_at_589_nm": 4.85, "refractive_index_at_589_nm_by_polarisation": {"across c": 4.77, "along c": 5.0}, "birefringence_at_long_wavelengths": 0.036, "birefringence_at_589_nm": 0.238, "abbe_number": null, "onset_of_direct_absorption_at_1_per_μm_eV": 1.0, "onset_above_band_gap_eV": 0.31, "onset_of_direct_absorption_at_10_per_μm_eV": 1.57, "direct_absorption_at_589_nm_per_μm": 37, "efficiency_of_an_ideal_solar_cell_0.5_μm_thick_by_direct_absorption_percent": 18.0}, "ground_state": {"method": "r²SCAN", "program": "dft", "energy_above_hull_meV_per_atom": 0, "magnetic_order": "none"}, "notes_on_the_results": {"notes": ["Every transition is moved up by 0.11 eV, which makes the least direct gap 0.69 eV, as in HSE06. That is also its band gap.", "The transition across r²SCAN's least direct gap, at Γ, is forbidden or nearly so: its Kane energy 2|p|²/m is under 0.01 eV. The first transition at that point whose mean Kane energy is 1 eV or more lies 1.26 eV higher.", "Direct absorption that is under 1 per μm, but can still matter in a thick piece, begins at the least direct gap of 0.69 eV.", "Some polarisation reaches 1 per μm at 0.97 eV, and at 1.06 eV all of them do, a spread of 0.09 eV. By axis, it is first reached at 1.06 eV across c and 0.97 eV along c.", "Up to 8 eV, the mean ε₂, smoothed by 0.1 eV, has peaks of 22 at 2.6 eV and 10 at 5.9 eV.", "Light of 589 nm lies above the direct gap, so the index there is the real part of a complex one, which we haven't tested and which can change fast with the wavelength. The mean index doesn't rise from 656 nm to 486, where it is 5.02 and 4.67, so it has no Abbe number.", "Sunlight (AM1.5G) offers 60.9 mA/cm² above the band gap of 0.69 eV, of which a film 500 nm thick on a mirror, with no reflection at its front, absorbs 47.9. With only the radiative loss of a perfect absorber with that gap, a film's efficiency would be 18.0%."]}, "run_times": {"this_property": ["HSE06 single point with band energies (12 atoms, 75 k-points, bands at 8 k-points): 58 s on 16 vCPUs (AMD EPYC).", "r²SCAN single point with independent-particle optics (12 atoms, 147 k-points, 194 bands, k·p interpolation between the k-points): 82 s on 4 vCPUs (AMD EPYC).", "r²SCAN single point with independent-particle optics (12 atoms, 147 k-points, 1 k-point for the optics, 58 empty bands): 30 s on 4 vCPUs (AMD EPYC).", "Together these used 23 vCPU-minutes."]}}